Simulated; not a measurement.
{"formula": "K2Cd(CO3)2", "space_group": "R-3m", "property": "phonon spectrum", "method": {"name": "harmonic phonons by finite displacements in r²SCAN", "program": "The DFT code for the forces and phonopy 4.13 for the interpolation, with our own scripts for the force constants and sums", "known_error": "In our tests of r²SCAN on insulators without moments, the highest optical frequency at Γ, without any longitudinal shift, was typically 1.3% from the measured one (91 crystals) and the entropy at 298 K 1.2% (62), with nine in ten within about 6 and 4%, but one soft polar mode was 30% too low."}, "notes": ["The force constants are from frozen waves at 4 distinct wavevectors, on a superlattice that is at least 10 Å across.", "The LO–TO splitting is from Born charges and ε∞ found by perturbation theory with r²SCAN.", "The optical frequencies at Γ are without the shift of the longitudinal modes.", "The sums over the modes are given whether or not the crystal survives to each temperature, and leave out anharmonicity and thermal expansion.", "An instability between the calculated wavevectors could be missed, as could a weak one to a uniform strain.", "The Debye temperature is that of a Debye spectrum with the same mean frequency, and can lie far from the usual one, which rests on the sound waves.", "The dispersion's lines are in the reciprocal axes of the conventional cell, and run from Γ up to the wave that doubles the primitive cell. A point with * is interpolated, which is least sure for the lowest branches, and can make a real mode imaginary. At ζ = 0 the longitudinal modes have their shift for that direction.", "Wavevectors q are in the reciprocal axes of the conventional cell.", "The remaining notes are on the crystal's structure and ground state.", "The gap in r²SCAN is typically 20 to 30% too narrow, by our tests."], "structure": {"cell": {"a": 5.312, "c": 17.951}, "sites": [["K", "6c", 0, 0, 0.2083], ["Cd", "3a", 0, 0, 0], ["C", "6c", 0, 0, 0.4114], ["O", "18h", 0.1401, 0.8599, 0.587]], "relaxed_in": "r²SCAN", "starting_structure": "a calculated one, made by putting other elements into a structure from the Materials Project or the Crystallography Open Database and relaxing it with the learned potential PET-OMat"}, "values": {"has_imaginary_modes": false, "highest_frequency_cm-1": 1548, "optical_frequencies_at_gamma_cm-1": [70, 70, 113, 113, 114, 116, 129, 138, 173, 173, 175, 175, 210, 217, 217, 250, 260, 260, 671, 671, 673, 673, 850, 869, 1096, 1100, 1374, 1374, 1414, 1414], "highest_longitudinal_frequency_at_gamma_cm-1": 1548, "frequencies_at_zone_boundary_cm-1": {"q = (0, 0, 3/2)": [45, 45, 52, 52, 93, 114, 117, 117, 122, 123, 132, 168, 168, 179, 179, 233, 233, 247, 247, 252, 276, 670, 670, 673, 673, 858, 867, 1097, 1100, 1389, 1389, 1398, 1398], "q = (1/2, 0, 1/2)": [49, 81, 86, 88, 103, 110, 133, 136, 137, 140, 159, 162, 168, 184, 190, 206, 222, 227, 262, 268, 299, 671, 675, 682, 686, 851, 866, 1088, 1093, 1379, 1396, 1398, 1537], "q = (0, 1/2, 1)": [71, 88, 93, 96, 98, 113, 115, 120, 144, 161, 163, 175, 181, 189, 190, 194, 201, 203, 270, 275, 294, 669, 677, 683, 684, 853, 865, 1090, 1091, 1363, 1413, 1438, 1490]}, "dispersion_cm-1": {"(ζ, 0, 0)": {"ζ = 0": [0, 0, 0, 70, 70, 113, 114, 116, 120, 129, 138, 173, 175, 175, 207, 210, 217, 217, 250, 260, 313, 671, 671, 673, 673, 850, 869, 1096, 1100, 1374, 1374, 1414, 1548], "ζ = 3/4*": [59, 62, 73, 84, 106, 109, 120, 125, 133, 138, 143, 168, 171, 181, 183, 203, 227, 240, 256, 256, 296, 670, 673, 675, 681, 854, 866, 1092, 1094, 1382, 1395, 1399, 1490], "ζ = 3/2": [71, 88, 93, 96, 98, 113, 115, 120, 144, 161, 163, 175, 181, 189, 190, 194, 201, 203, 270, 275, 294, 669, 677, 683, 684, 853, 865, 1090, 1091, 1363, 1413, 1438, 1490]}, "(ζ, ζ, 0)": {"ζ = 0": [0, 0, 0, 70, 70, 113, 114, 116, 120, 129, 138, 173, 175, 175, 207, 210, 217, 217, 250, 260, 313, 671, 671, 673, 673, 850, 869, 1096, 1100, 1374, 1374, 1414, 1548], "ζ = 1/3*": [63, 84, 85, 107, 111, 118, 129, 136, 145, 155, 164, 168, 170, 180, 189, 192, 193, 254, 258, 262, 296, 675, 679, 679, 682, 852, 865, 1089, 1091, 1387, 1408, 1418, 1501], "ζ = 1/2": [71, 88, 93, 96, 98, 113, 115, 120, 144, 161, 163, 175, 181, 189, 190, 194, 201, 203, 270, 275, 294, 669, 677, 683, 684, 853, 865, 1090, 1091, 1363, 1413, 1438, 1490]}, "(0, 0, ζ)": {"ζ = 0": [0, 0, 0, 70, 70, 113, 113, 114, 116, 138, 158, 173, 173, 175, 175, 217, 217, 250, 260, 260, 276, 671, 671, 673, 673, 857, 869, 1096, 1100, 1374, 1374, 1414, 1414], "ζ = 3/4*": [20, 20, 55, 68, 68, 114, 114, 114, 119, 135, 146, 171, 171, 177, 177, 223, 223, 251, 255, 255, 276, 671, 671, 673, 673, 858, 868, 1097, 1100, 1379, 1379, 1408, 1408], "ζ = 3/2": [45, 45, 52, 52, 93, 114, 117, 117, 122, 123, 132, 168, 168, 179, 179, 233, 233, 247, 247, 252, 276, 670, 670, 673, 673, 858, 867, 1097, 1100, 1389, 1389, 1398, 1398]}}, "density_of_states": {"bin_width_cm-1": 100, "percent_of_modes": [12, 35, 16, 0, 0, 0, 12, 0, 6, 0, 6, 0, 0, 5, 6, 2]}, "mean_frequency_cm-1": 475, "mean_frequency_by_element_cm-1": {"K": 139, "Cd": 124, "C": 989, "O": 474}, "debye_temperature_of_the_mean_frequency_K": 911, "widest_gap_cm-1": 355, "branch_groups": [{"branches": 21, "range_cm-1": [0, 313], "kinetic_energy_percent": {"O": 52, "K": 29, "Cd": 14}}, {"branches": 4, "range_cm-1": [668, 686], "kinetic_energy_percent": {"O": 91}}, {"branches": 1, "range_cm-1": [850, 858], "kinetic_energy_percent": {"C": 78, "O": 22}}, {"branches": 1, "range_cm-1": [865, 869], "kinetic_energy_percent": {"C": 78, "O": 22}}, {"branches": 2, "range_cm-1": [1088, 1100], "kinetic_energy_percent": {"O": 100}}, {"branches": 4, "range_cm-1": [1363, 1548], "kinetic_energy_percent": {"C": 73, "O": 27}}], "zero_point_energy_meV_per_atom": 88.3, "vibrational_free_energy_meV_per_atom": {"50 K": 88, "100 K": 86, "200 K": 73, "298 K": 53, "600 K": -40, "1000 K": -215}, "vibrational_entropy_J_per_K_mol_atoms": {"50 K": 2.2, "100 K": 7.5, "200 K": 16.2, "298 K": 22.6, "600 K": 36.1, "1000 K": 47.5}, "isochoric_heat_capacity_J_per_K_mol_atoms": {"50 K": 4.7, "100 K": 10.4, "200 K": 14.8, "298 K": 17.1, "600 K": 21.3, "1000 K": 23.3}, "isochoric_specific_heat_at_298_K_J_per_g_K": 0.606, "mean_on_site_force_constant_N_per_m": {"K": 50, "Cd": 140, "C": 856, "O": 366}, "rms_displacement_along_one_axis_at_298_K_Å": {"K": 0.131, "Cd": 0.104, "C": 0.103, "O": 0.134}, "rms_displacement_along_one_axis_at_0_K_Å": {"K": 0.06, "Cd": 0.04, "C": 0.054, "O": 0.069}, "rms_displacement_by_axis_at_298_K_Å": {"K": {"c": 0.157, "perpendicular to c": 0.115}, "Cd": {"c": 0.117, "perpendicular to c": 0.096}, "C": {"c": 0.11, "perpendicular to c": 0.099}, "O": {"c": 0.157, "perpendicular to c": 0.12}}}, "ground_state": {"method": "r²SCAN", "program": "dft", "energy_above_hull_meV_per_atom": 0, "magnetic_order": "none"}, "notes_on_the_results": {"notes": ["The zone's boundary is listed only where a wave doubles the cell. The softest mode there has 52% of its kinetic energy on O and 38% on K, and moves the atoms mostly perpendicular to c."]}, "run_times": {"this_property": ["r²SCAN single point, 13 runs (11 atoms, 128 k-points): 9 to 23 s each on 4 vCPUs (Intel Xeon), summing to 4.5 min.", "r²SCAN single point, 27 runs (22 atoms, 64 k-points): 6 to 23 s each on 16 vCPUs, summing to 6.6 min.", "r²SCAN DFPT permittivity and Born charges with their ground state (11 atoms, 108 k-points, further k-points of its own for the field's response): 6 s on 16 vCPUs (AMD EPYC).", "phonopy, phonon spectrum and thermal properties from given force constants (11 atoms): 5 s on 4 vCPUs (AMD EPYC).", "phonopy, phonon density of states from given force constants (11 atoms): 4 s on 4 vCPUs (AMD EPYC).", "phonopy, phonon dispersion from given force constants (11 atoms): 2 s on 4 vCPUs (AMD EPYC).", "Together these used 2.1 vCPU-hours."]}}